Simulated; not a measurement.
{"material": "Tb on InAlAs₂(001)", "family": "semiconductors under one contact", "design": {"semiconductor": "InAlAs2", "face": "(001)", "contact": "Tb"}, "name": "Tb on InAlAs₂(001)", "semiconductor": "InAlAs2", "semiconductor_face": "(001)", "contact": "Tb", "contact_structure": "hcp", "contact_space_group": "P6_3/mmc", "spin": "none, so any magnetic order is left out", "terminating_element": null, "segregated_element": null, "method": "Periodic cells of alternating semiconductor and contact, each with two interfaces and its own orientation of the contact, which takes the strain. The learned potential PET-MAD chose each cell's endings and arrangement. Our DFT code then relaxed all but the semiconductor's middle in r²SCAN (PAW, 480 eV). A barrier joins r²SCAN's Fermi level to the bulk's HSE06 band edges through the electrostatic potential in that middle, with spin–orbit coupling in the valence edge. It and the interface energy are means of the cell's two interfaces. The interface energy is against the bulk semiconductor and the strained contact, whose strain energy is the learned potential's, at the chemical potentials given, which are in the middle of any range that is left free, and against the pure element for any added atoms. That with no reservoir has each cell at the potentials that favour it least, of those that the two crystals allow with the difference between the two mixed elements held as given. A relaxation has settled once its forces are under 0.12 eV/Å and the next step promises under 0.03 eV, or once they are under 0.35 eV/Å and two steps have gained under 0.03 eV.", "check_against_measurements": {"summary": "The calculated electron barriers were compared with 84 published values, for cleanly laid metals and a few silicides on 16 semiconductors, and their difference between two semiconductors under one contact was 0.42 eV off (root mean square), or 0.38 eV without two partly finished cases. Diamond, SiC, GaN and ZnO were then set aside, as their barriers had been 0.6 to 1.2 eV off in separate checks of changing the contact, and on the other eleven it was 0.30 eV off, against 0.58 eV for predicting none, with barriers that were 0.16 eV too low on average, and nearly 0.4 eV on ZnS, ZnTe and CdTe. The difference between two contacts on one III–V crystal was worse than predicting none, and so was that between two nitrides or other such compounds on Si or Ge. On Ge, counting a later comparison, six of the seven contacts that were calculated under 0.35 eV measure 0.49 to 0.60. The ordered alloys, InAs, GaSb, AlSb, AlP, BP, BAs, BeTe, CdSe, the polar faces of CdS, compound contacts on any of these but Si and Ge, hole barriers, interface energies and the effect of changing the face are unchecked.", "properties": {"electron barrier": {"bar": "missed, with an error in a change of 0.42 eV, against a bar of 0.40 and 1.50 for predicting no change, once two partly finished cases are counted", "least_change_taken_as_resolved": "0.45 eV"}}, "failed": {"a barrier's change between two contacts on one III–V crystal": "an error in a change of 0.22 eV, against a bar of 0.40 and 0.17 for predicting no change", "a barrier's change between two nitrides or other such compounds on Si or Ge": "an error in a change of 0.36 eV, against a bar of 0.40 and 0.26 for predicting no change"}}, "known_limit": "Where our DFT code holds a lanthanide's 4f shell in the core, it uses pslibrary's PAW files with an added f projector. That projector was set by agreement with VASP, so a repeat in VASP isn't wholly independent.", "notes": ["arsenic's chemical potential is against its layers as r²SCAN relaxed them, which lie much further apart than in grey arsenic", "the 4f electrons of Tb are held in the core, as for a trivalent atom", "every interface is clean and at 0 K; the search lets the outer 3 to 4 Å of each crystal mix, which for a reactive metal can take up most or all of the contact, as that may be only 11 Å thick", "the search is short and can miss the lowest arrangement, and the barriers have no image lowering or band bending", "the k-mesh is shifted to leave out the zone's centre, so states at a band's very edge aren't sampled; a negative barrier means that the Fermi level lies in the band, and its size is rough", "VASP supplied the band edges' small steps from the k-mesh to the true extrema, and the spin–orbit shift", "the learned potential was given Y in place of Tb", "the two mixed elements' chemical potentials differ as the energies of formation of InAs and AlAs do, or as nearly as the contact allows", "InAlAs₂ is an ordered crystal, which stands for the alloy with equal parts"], "caution": "Some of these results are doubtful; see the notes after them.", "electron_barrier_eV": 0.05, "hole_barrier_eV": 1.31, "hse06_band_gap_eV": 1.36, "interface_energy_J_per_m2": -3.34, "interface_energy_with_no_reservoir_J_per_m2": -3.08, "values_are": "means over the cells", "cells_without_a_result": 0, "barrier_standard_error_eV": 0.14, "barrier_standard_error_is": "from the 0.14 eV by which such a contact's cells usually scatter", "chemical_potentials_against_the_elements_eV": {"In": -0.37, "Al": -0.85, "As": -0.37, "Tb": 0.0}, "cells": [{"contact_face": "(10-10)", "contact_strains_percent": [1.8, -0.9], "area_angstrom2": 103.6, "formula": "Al24As57In24Tb47", "electron_barrier_eV": 0.05, "hole_barrier_eV": 1.31, "interface_energy_J_per_m2": -3.34, "rough_electron_barriers_at_the_semiconductors_upper_and_lower_faces_from_the_field_in_its_middle_eV": [0.11, 0.0], "k_mesh": [4, 2, 1], "largest_force_eV_per_angstrom": 0.048, "relaxation_settled": true, "thickest_mixed_layer_angstrom": 7.3, "contact_atoms": 47, "contact_atoms_over_3.6_angstrom_from_the_semiconductors": 4, "structure_from_the_learned_potential": {"lattice_angstrom": [[4.156, 8.311, 0.0], [-8.311, 8.311, 0.0], [-1.104, 2.642, 38.607]], "species": ["As", "As", "As", "Tb", "Tb", "Tb", "As", "Tb", "As", "Tb", "Tb", "Tb", "In", "In", "As", "Tb", "In", "As", "Tb", "Tb", "In", "In", "Tb", "Tb", "Tb", "In", "Tb", "As", "As", "As", "As", "As", "As", "Al", "Al", "Al", "Al", "Al", "Al", "As", "As", "As", "As", "As", "As", "In", "In", "In", "In", "In", "In", "As", "As", "As", "As", "As", "As", "Al", "Al", "Al", "Al", "Al", "Al", "As", "As", "As", "As", "As", "As", "In", "In", "In", "In", "In", "In", "As", "As", "As", "As", "As", "As", "Al", "Al", "Al", "Al", "Al", "Al", "As", "As", "As", "As", "As", "As", "In", "In", "In", "In", "In", "In", "As", "As", "As", "As", "As", "As", "Tb", "Al", "Al", "Al", "Al", "Al", "Tb", "Tb", "Tb", "As", "As", "Tb", "Tb", "Tb", "Tb", "Tb", "As", "As", "As", "As", "As", "Tb", "Al", "Tb", "As", "Tb", "Tb", "Tb", "Tb", "Tb", "Tb", "Tb", "Tb", "Tb", "Tb", "Tb", "Tb", "Tb", "Tb", "Tb", "Tb", "Tb", "Tb", "Tb", "Tb", "Tb", "Tb"], "cartesian_positions_angstrom": [[-6.584, 10.441, -16.407], [-1.27, 7.537, -16.607], [1.861, 10.083, -16.109], [-5.392, 5.201, -14.446], [-4.27, 11.495, -15.25], [-0.249, 3.034, -14.525], [-1.958, 10.853, -13.784], [-2.426, 7.938, -13.832], [-2.621, 4.908, -13.531], [1.243, 7.699, -14.552], [0.646, 10.553, -12.838], [-6.106, 8.558, -13.874], [-4.19, 14.57, -14.869], [-6.914, 10.852, -11.908], [-0.24, 7.995, -12.048], [-0.594, 5.291, -11.577], [-0.631, 0.529, -12.52], [-4.23, 8.16, -11.723], [-3.759, 10.955, -11.646], [-4.3, 5.408, -11.143], [-6.037, 13.361, -12.876], [-1.872, 2.752, -10.242], [-6.288, 8.425, -9.757], [1.897, 7.807, -10.09], [-2.084, 8.206, -9.753], [-3.364, 14.261, -11.793], [-6.162, 12.475, -9.37], [-0.061, 6.124, -8.764], [0.095, 2.045, -8.571], [-4.096, 10.401, -8.772], [-4.184, 14.653, -8.783], [-0.079, 10.243, -8.91], [-4.185, 6.358, -8.595], [0.017, 12.416, -7.43], [-4.171, 8.381, -7.182], [-3.97, 12.528, -7.275], [-0.082, -0.042, -7.193], [-0.077, 4.13, -7.165], [0.04, 8.304, -7.292], [-1.96, 12.464, -5.923], [-6.27, 8.319, -5.906], [-6.166, 12.473, -5.976], [2.026, 8.304, -5.879], [-2.158, 4.144, -5.916], [-2.042, 8.313, -5.934], [-2.078, 10.389, -4.298], [-6.233, 6.233, -4.298], [-6.233, 10.389, -4.298], [2.078, 6.233, -4.298], [2.078, 10.389, -4.298], [-2.078, 6.233, -4.298], [0.0, 10.389, -2.695], [-4.156, 6.233, -2.695], [-4.156, 10.389, -2.695], [-4.156, 14.545, -2.695], [0.0, 2.078, -2.695], [0.0, 6.233, -2.695], [0.0, 12.467, -1.348], [-4.156, 8.311, -1.348], [-4.156, 12.467, -1.348], [0.0, 0.0, -1.348], [0.0, 4.156, -1.348], [0.0, 8.311, -1.348], [-2.078, 12.467, 0.0], [-6.233, 8.311, 0.0], [-6.233, 12.467, 0.0], [2.078, 8.311, 0.0], [-2.078, 4.156, 0.0], [-2.078, 8.311, 0.0], [-2.078, 10.389, 1.603], [-6.233, 6.233, 1.603], [-6.233, 10.389, 1.603], [2.078, 6.233, 1.603], [2.078, 10.389, 1.603], [-2.078, 6.233, 1.603], [0.0, 10.389, 3.206], [-4.156, 6.233, 3.206], [-4.156, 10.389, 3.206], [-4.156, 14.545, 3.206], [0.0, 2.078, 3.206], [0.0, 6.233, 3.206], [0.0, 12.467, 4.554], [-4.156, 8.311, 4.554], [-4.156, 12.467, 4.554], [0.0, 0.0, 4.554], [0.0, 4.156, 4.554], [0.0, 8.311, 4.554], [-2.089, 12.382, 5.917], [-6.252, 8.293, 5.908], [-6.232, 12.399, 5.908], [2.071, 8.349, 5.976], [-2.066, 4.242, 5.915], [-2.046, 8.397, 5.939], [1.96, 10.53, 7.517], [1.972, 6.156, 7.445], [-1.872, 6.334, 7.52], [-6.238, 10.334, 7.526], [-2.234, 14.484, 7.421], [-1.901, 10.407, 7.669], [-0.001, 2.255, 9.111], [-4.126, 6.002, 8.902], [0.129, 6.46, 9.38], [-4.126, 10.132, 9.164], [-4.337, 14.413, 9.27], [0.049, 10.36, 9.534], [2.443, 8.54, 10.037], [-0.68, 4.363, 10.488], [-4.873, 12.183, 10.341], [-3.382, 4.234, 10.654], [-3.477, 7.898, 10.273], [1.031, 2.654, 11.537], [-1.992, 14.294, 10.927], [-0.666, 8.143, 11.578], [-0.811, 11.299, 13.06], [-3.399, 12.513, 12.553], [1.576, 9.493, 12.615], [2.005, 5.381, 12.553], [-4.402, 9.908, 12.268], [-1.247, 3.548, 13.591], [0.061, 0.234, 13.429], [-3.256, 6.369, 12.939], [-0.402, 6.3, 13.834], [-5.72, 7.634, 13.09], [-2.432, 9.253, 14.363], [3.184, 6.356, 14.903], [0.458, 12.699, 15.208], [1.143, 8.481, 15.257], [-6.676, 11.048, 14.183], [-4.246, 11.9, 15.419], [-0.161, 1.796, 15.946], [-3.975, 15.62, 17.216], [-2.076, 3.41, 17.4], [-5.092, 8.768, 15.719], [0.95, 5.029, 16.211], [-1.336, 10.664, 16.697], [-6.268, 5.678, 14.832], [-2.198, 6.762, 16.091], [-1.757, 0.608, 19.181], [-4.918, 5.884, 18.211], [-6.774, 10.52, 18.391], [-0.354, 7.836, 18.411], [-3.532, 12.387, 18.937], [-7.18, 7.771, 20.72], [-1.824, 5.462, 20.162], [-3.48, 8.994, 19.154], [1.917, 5.543, 19.719], [-0.234, 11.035, 20.099], [-1.036, 2.603, 21.627], [-3.625, 7.548, 22.229], [-5.384, 10.887, 21.679], [0.226, 7.861, 21.732], [-6.235, 4.759, 22.21]]}, "structure_relaxed_in_r2scan": {"lattice_angstrom": [[4.156, 8.311, 0.0], [-8.311, 8.311, 0.0], [-1.06, 2.638, 38.557]], "species": ["As", "As", "As", "Tb", "Tb", "Tb", "As", "Tb", "As", "Tb", "Tb", "Tb", "In", "In", "As", "Tb", "In", "As", "Tb", "Tb", "In", "In", "Tb", "Tb", "Tb", "In", "Tb", "As", "As", "As", "As", "As", "As", "Al", "Al", "Al", "Al", "Al", "Al", "As", "As", "As", "As", "As", "As", "In", "In", "In", "In", "In", "In", "As", "As", "As", "As", "As", "As", "Al", "Al", "Al", "Al", "Al", "Al", "As", "As", "As", "As", "As", "As", "In", "In", "In", "In", "In", "In", "As", "As", "As", "As", "As", "As", "Al", "Al", "Al", "Al", "Al", "Al", "As", "As", "As", "As", "As", "As", "In", "In", "In", "In", "In", "In", "As", "As", "As", "As", "As", "As", "Tb", "Al", "Al", "Al", "Al", "Al", "Tb", "Tb", "Tb", "As", "As", "Tb", "Tb", "Tb", "Tb", "Tb", "As", "As", "As", "As", "As", "Tb", "Al", "Tb", "As", "Tb", "Tb", "Tb", "Tb", "Tb", "Tb", "Tb", "Tb", "Tb", "Tb", "Tb", "Tb", "Tb", "Tb", "Tb", "Tb", "Tb", "Tb", "Tb", "Tb", "Tb", "Tb"], "cartesian_positions_angstrom": [[-6.626, 10.455, -16.404], [-1.359, 7.528, -16.635], [1.791, 10.11, -15.997], [-5.368, 5.155, -14.478], [-4.344, 11.387, -15.089], [-0.231, 3.066, -14.523], [-1.935, 10.831, -13.721], [-2.412, 7.901, -13.836], [-2.606, 4.926, -13.505], [1.354, 7.62, -14.539], [0.748, 10.546, -12.986], [-6.118, 8.449, -13.894], [-4.143, 14.432, -15.144], [-6.788, 10.83, -11.94], [-0.225, 7.99, -12.049], [-0.573, 5.271, -11.578], [-0.565, 0.574, -12.494], [-4.225, 8.194, -11.716], [-3.7, 10.984, -11.537], [-4.304, 5.461, -11.184], [-5.986, 13.391, -12.806], [-1.908, 2.695, -10.239], [-6.293, 8.416, -9.725], [1.92, 7.757, -10.193], [-2.065, 8.212, -9.777], [-3.34, 14.272, -11.953], [-6.187, 12.443, -9.349], [-0.093, 6.14, -8.739], [0.086, 2.041, -8.534], [-4.098, 10.367, -8.683], [-4.188, 14.653, -8.73], [-0.075, 10.25, -8.833], [-4.2, 6.372, -8.579], [0.015, 12.41, -7.423], [-4.168, 8.368, -7.134], [-3.983, 12.538, -7.25], [-0.107, -0.038, -7.166], [-0.096, 4.139, -7.168], [0.046, 8.281, -7.287], [-1.972, 12.465, -5.908], [-6.284, 8.318, -5.882], [-6.183, 12.482, -5.96], [2.016, 8.311, -5.845], [-2.158, 4.146, -5.903], [-2.041, 8.308, -5.901], [-2.078, 10.389, -4.298], [-6.233, 6.233, -4.298], [-6.233, 10.389, -4.298], [2.078, 6.233, -4.298], [2.078, 10.389, -4.298], [-2.078, 6.233, -4.298], [0.0, 10.389, -2.695], [-4.156, 6.233, -2.695], [-4.156, 10.389, -2.695], [-4.156, 14.545, -2.695], [0.0, 2.078, -2.695], [0.0, 6.233, -2.695], [0.0, 12.467, -1.348], [-4.156, 8.311, -1.348], [-4.156, 12.467, -1.348], [0.0, 0.0, -1.348], [0.0, 4.156, -1.348], [0.0, 8.311, -1.348], [-2.078, 12.467, 0.0], [-6.233, 8.311, 0.0], [-6.233, 12.467, 0.0], [2.078, 8.311, 0.0], [-2.078, 4.156, 0.0], [-2.078, 8.311, 0.0], [-2.078, 10.389, 1.603], [-6.233, 6.233, 1.603], [-6.233, 10.389, 1.603], [2.078, 6.233, 1.603], [2.078, 10.389, 1.603], [-2.078, 6.233, 1.603], [0.0, 10.389, 3.206], [-4.156, 6.233, 3.206], [-4.156, 10.389, 3.206], [-4.156, 14.545, 3.206], [0.0, 2.078, 3.206], [0.0, 6.233, 3.206], [0.0, 12.467, 4.554], [-4.156, 8.311, 4.554], [-4.156, 12.467, 4.554], [0.0, 0.0, 4.554], [0.0, 4.156, 4.554], [0.0, 8.311, 4.554], [-2.083, 12.379, 5.889], [-6.243, 8.296, 5.886], [-6.225, 12.412, 5.89], [2.072, 8.327, 5.924], [-2.07, 4.226, 5.91], [-2.047, 8.411, 5.927], [1.899, 10.487, 7.517], [2.03, 6.173, 7.456], [-1.856, 6.348, 7.528], [-6.18, 10.334, 7.52], [-2.158, 14.479, 7.406], [-1.877, 10.425, 7.687], [0.01, 2.334, 9.015], [-4.1, 5.966, 8.872], [0.173, 6.457, 9.349], [-4.087, 10.109, 9.145], [-4.24, 14.436, 9.191], [0.035, 10.362, 9.562], [2.568, 8.596, 10.047], [-0.629, 4.354, 10.42], [-4.726, 12.226, 10.281], [-3.35, 4.255, 10.644], [-3.442, 7.879, 10.256], [0.958, 2.522, 11.467], [-1.973, 14.508, 10.965], [-0.631, 8.115, 11.6], [-0.874, 11.381, 13.007], [-3.405, 12.592, 12.48], [1.499, 9.569, 12.571], [1.998, 5.276, 12.489], [-4.458, 9.912, 12.232], [-1.247, 3.55, 13.509], [-0.057, 0.218, 13.4], [-3.311, 6.466, 13.019], [-0.412, 6.269, 13.849], [-5.788, 7.707, 13.258], [-2.431, 9.235, 14.332], [3.141, 6.343, 14.876], [0.529, 12.558, 15.171], [1.056, 8.47, 15.208], [-6.676, 11.015, 14.105], [-4.227, 11.927, 15.326], [-0.085, 1.798, 15.897], [-4.165, 15.633, 17.249], [-2.043, 3.285, 17.417], [-5.086, 8.816, 15.798], [0.945, 4.97, 16.194], [-1.386, 10.699, 16.662], [-6.17, 5.672, 15.002], [-2.273, 6.695, 16.143], [-1.808, 0.612, 19.386], [-5.036, 5.947, 18.351], [-6.77, 10.507, 18.467], [-0.353, 7.938, 18.356], [-3.614, 12.375, 18.928], [-7.341, 7.692, 20.774], [-1.822, 5.508, 20.072], [-3.447, 9.013, 19.174], [1.907, 5.554, 19.666], [-0.24, 11.116, 20.126], [-1.088, 2.706, 21.529], [-3.691, 7.49, 22.183], [-5.42, 10.874, 21.683], [0.057, 7.882, 21.674], [-6.289, 4.74, 22.183]]}}], "notes_on_the_results": {"notes": ["in cell 1 the two interfaces together are rich in the semiconductor's anions, as the search could choose among a face's endings and add atoms; a real contact with fewer to draw on could have another barrier", "at electron barriers under 0.08 eV the Fermi level is inside r²SCAN's own conduction band, whose electrons may hold the barrier up", "in its cell the two crystals have mixed, so the interface isn't abrupt: the barrier there is that of the mixed layer found, and not of the contact's own crystal and face, and the interface energy includes the heat of that reaction, as far as this thin cell and short search let it go", "the search could add or remove atoms at the chemical potentials given, as if from a reservoir, and the interface energy includes what that gained; had the two crystals been their only source, with pure elements left over or the alloy's proportions shifted, the same cells would give −3.08 J/m², or less if those elements reacted in turn", "in cell 1 the thin contact has sheared, changed its structure or lost its order, as most atoms in its middle have left its crystal's sites, and the interface energy includes what that gained", "along (001) this ordered alloy is a stack of pure planes, and the search tried only three of each face's four endings, so which parent compound's layer meets the contact, and a surplus of up to a plane, may come from that limit or from only a slight preference"]}, "run_times": ["structure search with the learned potential PET-MAD, 2 runs (146 to 152 atoms): 595 to 642 s each on 16 vCPUs (AMD EPYC).", "r²SCAN relaxation in our DFT code (152 atoms): 366 s on 16 vCPUs (AMD EPYC).", "r²SCAN single point in our DFT code (152 atoms): 940 s on 60 vCPUs (Intel Xeon)."]}